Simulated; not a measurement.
{"material": "amorphous Sc₀.₉Hf₀.₁O₁.₅₅ on monolayer MoS₂", "family": "amorphous insulators on monolayer channels", "design": {"channel": "MoS2", "host": "Sc", "guest": "Hf", "share": 0.1, "nitrogen": 0}, "what": "one periodic stack of amorphous Sc₀.₉Hf₀.₁O₁.₅₅ and monolayer MoS₂, with two interfaces", "formula": "Hf5Mo12Sc42H8O77S24", "method": "A stack is periodic, with one perfect trigonal prismatic sheet of 12 formula units between the two faces of a film of the insulator. The film was melted and quenched alone by the learned potential PET-MAD, with every mass set to 25 u, and four hydrogens on each face, which extra anions balance (two H₂O in an oxide). Restraints kept it within 21 Å, the anions apart, and each hydrogen on an anion near its face. That potential, with D3's dispersion, laid the sheet on the film and set the stack's height. Then r²SCAN+rVV10 relaxed its atoms for up to about eight steps at Γ, and r²SCAN at one other k-point lined up the sheet and the film's middle by the potentials at their atoms. The insulator's edges are medians over 6 cells of the glass alone, which PET-MAD quenched and r²SCAN relaxed. They are from PBE0 with 1/ε∞ of exact exchange, in one snapshot of PET-MAD's zero-point and 300 K vibrations. The sheet is cut from the 2H crystal, as r²SCAN+rVV10 relaxes that. Its edges are the free sheet's in HSE06, each moved as spin–orbit coupling moves r²SCAN's. The code is our DFT code, but for the crystal, the spin–orbit shifts and the glass's ε∞, which are VASP's.", "check_against_measurements": {"summary": "This method failed its check, against 20 barriers for holes by photoemission on MoS₂ and WS₂ of one or more layers. A change of insulator was 1.31 eV off (root mean square), where 0.5 was allowed and predicting no change gives 1.28. The values were 1.0 eV off, and the worst, one each of TiO₂ and ZnO, 2.5 eV. Three changes of channel on silica were 0.95 eV off, against 0.57. Six conduction edges by internal photoemission were from 0.4 eV too low to 1.4 eV too high. These figures are from before hydrogen was tethered to the anions in the melt. The channel's gap, which the barrier for electrons subtracts, is unchecked, as are the density, the permittivity and the bonds.", "properties": {}}, "caveats": ["The barriers rest on the dipoles of the film's faces, which the potential and the assumed amount of hydrogen set, and the standard errors leave that out. The potential feels no long-range field, and nothing keeps a film unpolarised. So a stack's barriers are for the film's middle, between faces whose own can differ by 2 eV. An insulator that is grown on a sheet may meet it quite differently, and its screening of the sheet's gap isn't included.", "A stack has a gap if r²SCAN gives it over 0.3 eV at its one k-point. The others are averaged in, and the mean is unsound if they are the majority.", "By our own rule, a cell is partly crystallised if its cations' strongest Bragg peak is over half a perfect crystal's. Glassy ones have 0.15 to 0.4 of it, and some lie between.", "The hybrid's gaps of these glasses can miss those of real films by about 2 eV either way. Silica's is 9.9 eV against a measured 8.9 (Afanas'ev and Stesmans, 2000).", "The quick quench leaves defects in some films, such as molecules of water, or silicon with under four anions."], "this_stack": {"electron_barrier_ev": 2.834, "hole_barrier_ev": 0.924, "r2scan_gap_at_one_k_point_ev": 1.832}, "mean_of_all_stacks": {"electron_barrier_ev": 2.946, "hole_barrier_ev": 0.813, "percent_with_a_gap": 100.0}, "partly_crystallised": false, "strongest_bragg_peak_of_the_cations": 0.358, "closest_pair_across_without_hydrogen": {"atoms": "S–O", "angstrom": 2.85}, "hydrogens_on_no_anion": 0, "oxygens_with_two_or_more_hydrogens": 1, "quench_ps": 14.1, "structure_from_learned_potential": {"lattice_angstrom": [[11.0, 0.0, 0.0], [-5.5, 9.526, 0.0], [0.0, 0.0, 22.764]], "sites_fractional": [["Mo", 0.1664, 0.6818, 0.0613], ["S", 0.8346, 0.3477, 0.9952], ["S", 0.834, 0.3478, 0.1302], ["Mo", 0.336, 0.0155, 0.0632], ["S", 0.9989, 0.6822, 0.9938], ["S", 0.0009, 0.6814, 0.131], ["Mo", 0.1683, 0.184, 0.063], ["S", 0.8356, 0.8487, 0.9936], ["S", 0.8324, 0.8495, 0.1305], ["Mo", 0.3336, 0.5154, 0.0603], ["S", 0.0023, 0.1818, 0.9933], ["S", 1.0, 0.1821, 0.1301], ["Mo", 0.4999, 0.8478, 0.061], ["S", 0.1656, 0.5152, 0.9926], ["S", 0.1658, 0.5152, 0.1289], ["Mo", 0.5004, 0.3495, 0.0625], ["S", 0.1687, 0.016, 0.9979], ["S", 0.1681, 0.0161, 0.1316], ["Mo", 0.6671, 0.6826, 0.0619], ["S", 0.334, 0.3474, 0.9931], ["S", 0.3352, 0.3519, 0.13], ["Mo", 0.8348, 0.0153, 0.0612], ["S", 0.5015, 0.6821, 0.9923], ["S", 0.5011, 0.683, 0.1286], ["Mo", 0.6662, 0.1808, 0.062], ["S", 0.333, 0.8494, 0.9931], ["S", 0.3339, 0.8467, 0.1301], ["Mo", 0.833, 0.5158, 0.0626], ["S", 0.4999, 0.1827, 0.9942], ["S", 0.5017, 0.183, 0.131], ["Mo", 0.9996, 0.8475, 0.0634], ["S", 0.6654, 0.5162, 0.9948], ["S", 0.6667, 0.5167, 0.131], ["Mo", 0.0015, 0.348, 0.0616], ["S", 0.6675, 0.0137, 0.993], ["S", 0.6673, 0.0144, 0.1297], ["Sc", 0.3614, 0.4166, 0.3087], ["O", 0.1272, 0.9776, 0.8699], ["Sc", 0.7271, 0.957, 0.4039], ["Sc", 0.3138, 0.373, 0.7909], ["O", 0.7488, 0.6171, 0.666], ["Sc", 0.8411, 0.2353, 0.799], ["O", 0.1072, 0.8563, 0.5342], ["O", 0.2921, 0.543, 0.8003], ["O", 0.8009, 0.9151, 0.6195], ["O", 0.916, 0.9059, 0.4278], ["Sc", 0.6566, 0.2489, 0.598], ["O", 0.8317, 0.6447, 0.3723], ["O", 0.4273, 0.1055, 0.8061], ["Sc", 0.6163, 0.1726, 0.3415], ["Sc", 0.2774, 0.0603, 0.5416], ["Sc", 0.0035, 0.3563, 0.6612], ["O", 0.1261, 0.2207, 0.8286], ["O", 0.9613, 0.9958, 0.7264], ["O", 0.8375, 0.0473, 0.8335], ["O", 0.1431, 0.0473, 0.3663], ["O", 0.8922, 0.1497, 0.4165], ["O", 0.7276, 0.0878, 0.3268], ["O", 0.8512, 0.767, 0.8152], ["O", 0.3906, 0.5231, 0.4832], ["O", 0.6659, 0.9456, 0.4936], ["O", 0.107, 0.3168, 0.4835], ["O", 0.6935, 0.2707, 0.7604], ["O", 0.7515, 0.2203, 0.52], ["Sc", 0.9708, 0.568, 0.3896], ["Sc", 0.7955, 0.054, 0.559], ["O", 0.977, 0.94, 0.2651], ["O", 0.4352, 0.3172, 0.3647], ["Sc", 0.6396, 0.9508, 0.846], ["Sc", 0.6206, 0.6176, 0.7974], ["Hf", 0.4105, 0.3714, 0.6595], ["O", 0.549, 0.1798, 0.4274], ["Sc", 0.9029, 0.6127, 0.8302], ["O", 0.6312, 0.4862, 0.4455], ["Sc", 0.7611, 0.4546, 0.7019], ["O", 0.9653, 0.4279, 0.8205], ["O", 0.6569, 0.0617, 0.6329], ["Sc", 0.9867, 0.9956, 0.8154], ["O", 0.4705, 0.5487, 0.6044], ["O", 0.7791, 0.3668, 0.3739], ["O", 0.7581, 0.4582, 0.8856], ["O", 0.2473, 0.1649, 0.474], ["O", 0.9636, 0.24, 0.5881], ["O", 0.0286, 0.835, 0.6541], ["Hf", 0.0509, 0.1176, 0.4377], ["Sc", 0.525, 0.0184, 0.4833], ["O", 0.6885, 0.7868, 0.7252], ["Sc", 0.9698, 0.8912, 0.5779], ["O", 0.9757, 0.0525, 0.5241], ["O", 0.5554, 0.7513, 0.8304], ["O", 0.2382, 0.7547, 0.6146], ["Sc", 0.9394, 0.2671, 0.3423], ["O", 0.3698, 0.2978, 0.5716], ["O", 0.9041, 0.2091, 0.7204], ["O", 0.4091, 0.8179, 0.5322], ["O", 0.3148, 0.9579, 0.4528], ["Sc", 0.442, 0.9148, 0.6155], ["O", 0.1039, 0.7646, 0.3575], ["Sc", 0.8881, 0.7741, 0.7219], ["O", 0.1222, 0.9087, 0.7601], ["O", 0.342, 0.5647, 0.2439], ["Sc", 0.2944, 0.8227, 0.3871], ["Sc", 0.1611, 0.7722, 0.6901], ["Sc", 0.1119, 0.1394, 0.286], ["O", 0.6743, 0.1633, 0.8681], ["O", 0.3884, 0.0261, 0.3323], ["O", 0.7764, 0.8717, 0.3346], ["Sc", 0.7752, 0.9997, 0.7003], ["Sc", 0.5688, 0.7166, 0.325], ["O", 0.5717, 0.5485, 0.2982], ["Sc", 0.9659, 0.8486, 0.3432], ["Sc", 0.2203, 0.469, 0.4158], ["O", 0.3407, 0.9886, 0.6765], ["O", 0.6016, 0.976, 0.7596], ["O", 0.1501, 0.2825, 0.3642], ["O", 0.1145, 0.7062, 0.8481], ["O", 0.3019, 0.7902, 0.7625], ["O", 0.47, 0.7613, 0.659], ["O", 0.8424, 0.3863, 0.6392], ["Sc", 0.6438, 0.7103, 0.6376], ["O", 0.9294, 0.5114, 0.4761], ["O", 0.2122, 0.3736, 0.6395], ["O", 0.2879, 0.2662, 0.2516], ["O", 0.4634, 0.0776, 0.5596], ["O", 0.2857, 0.2374, 0.722], ["Sc", 0.1601, 0.0416, 0.692], ["Sc", 0.5962, 0.3165, 0.8307], ["O", 0.7043, 0.6804, 0.5381], ["Sc", 0.2896, 0.587, 0.6242], ["Sc", 0.5121, 0.1005, 0.7312], ["O", 0.6372, 0.381, 0.5448], ["O", 0.5885, 0.8253, 0.2538], ["O", 0.1507, 0.5553, 0.6962], ["Sc", 0.462, 0.7401, 0.7496], ["O", 0.48, 0.4164, 0.8368], ["O", 0.0635, 0.4659, 0.3647], ["O", 0.5064, 0.8949, 0.4041], ["Hf", 0.1416, 0.5823, 0.7875], ["Sc", 0.7139, 0.3601, 0.4678], ["O", 0.9606, 0.1836, 0.2692], ["O", 0.2409, 0.6651, 0.4459], ["O", 0.467, 0.523, 0.7265], ["Sc", 0.4665, 0.7274, 0.4659], ["Sc", 0.7696, 0.7047, 0.4514], ["O", 0.6257, 0.7364, 0.4189], ["Sc", 0.7897, 0.9731, 0.2627], ["Sc", 0.243, 0.9123, 0.8217], ["Hf", 0.5267, 0.481, 0.5262], ["O", 0.1333, 0.5256, 0.5625], ["Sc", 0.6475, 0.4613, 0.3504], ["Sc", 0.1525, 0.2495, 0.5636], ["O", 0.7131, 0.5042, 0.7825], ["O", 0.9698, 0.6282, 0.7403], ["O", 0.1484, 0.0772, 0.6043], ["Hf", 0.3381, 0.1329, 0.4029], ["Sc", 0.1852, 0.7195, 0.5267], ["O", 0.6244, 0.3128, 0.2816], ["O", 0.5549, 0.3013, 0.6686], ["O", 0.3736, 0.5849, 0.3608], ["Sc", 0.9739, 0.3729, 0.5202], ["H", 0.4202, 0.6634, 0.2388], ["H", 0.3261, 0.5246, 0.205], ["H", 0.5539, 0.2982, 0.2529], ["H", 0.3439, 0.0218, 0.2953], ["H", 0.1153, 0.2419, 0.8687], ["H", 0.7146, 0.1886, 0.907], ["H", 0.7939, 0.4299, 0.9183], ["H", 0.1457, 0.0096, 0.9102]]}, "structure_after_r2scan": {"lattice_angstrom": [[11.0, 0.0, 0.0], [-5.5, 9.526, 0.0], [0.0, 0.0, 22.764]], "sites_fractional": [["Mo", 0.2009, 0.7436, 0.0627], ["S", 0.8699, 0.4096, 0.9976], ["S", 0.8699, 0.411, 0.1333], ["Mo", 0.3692, 0.0773, 0.0642], ["S", 0.0334, 0.7439, 0.995], ["S", 0.036, 0.7438, 0.1328], ["Mo", 0.2023, 0.2438, 0.0637], ["S", 0.8699, 0.9118, 0.9953], ["S", 0.8665, 0.9092, 0.1329], ["Mo", 0.3682, 0.5772, 0.061], ["S", 0.0356, 0.2432, 0.995], ["S", 0.038, 0.245, 0.1329], ["Mo", 0.5345, 0.9092, 0.0636], ["S", 0.1997, 0.5765, 0.9936], ["S", 0.2031, 0.5783, 0.1309], ["Mo", 0.5364, 0.4111, 0.0629], ["S", 0.2028, 0.0774, 0.9967], ["S", 0.202, 0.0771, 0.133], ["Mo", 0.7011, 0.7439, 0.0631], ["S", 0.3686, 0.4088, 0.9936], ["S", 0.3697, 0.4115, 0.1301], ["Mo", 0.8702, 0.0777, 0.0646], ["S", 0.5364, 0.7456, 0.9932], ["S", 0.5327, 0.7411, 0.1303], ["Mo", 0.7018, 0.2434, 0.0651], ["S", 0.3685, 0.911, 0.9945], ["S", 0.3678, 0.9089, 0.1323], ["Mo", 0.8686, 0.5779, 0.0643], ["S", 0.5359, 0.2429, 0.9953], ["S", 0.5348, 0.2449, 0.1327], ["Mo", 0.0351, 0.9101, 0.0644], ["S", 0.703, 0.5787, 0.995], ["S", 0.701, 0.5777, 0.1325], ["Mo", 0.0366, 0.4102, 0.0639], ["S", 0.7037, 0.077, 0.997], ["S", 0.7011, 0.0749, 0.1335], ["Sc", 0.3542, 0.4049, 0.3104], ["O", 0.1156, 0.958, 0.8738], ["Sc", 0.719, 0.9427, 0.4031], ["Sc", 0.3003, 0.3533, 0.7901], ["O", 0.7347, 0.5963, 0.6665], ["Sc", 0.8273, 0.2166, 0.798], ["O", 0.0988, 0.8384, 0.5342], ["O", 0.273, 0.5188, 0.8018], ["O", 0.7927, 0.8978, 0.6194], ["O", 0.9076, 0.8886, 0.4277], ["Sc", 0.647, 0.231, 0.5979], ["O", 0.8227, 0.6288, 0.3722], ["O", 0.4134, 0.0862, 0.8058], ["Sc", 0.6065, 0.154, 0.3414], ["Sc", 0.2692, 0.0428, 0.5415], ["Sc", 0.9944, 0.3383, 0.6605], ["O", 0.1158, 0.1978, 0.8297], ["O", 0.9497, 0.9766, 0.7266], ["O", 0.8239, 0.028, 0.8312], ["O", 0.1361, 0.0338, 0.3665], ["O", 0.8867, 0.1344, 0.4148], ["O", 0.7217, 0.0732, 0.3258], ["O", 0.8394, 0.7477, 0.8154], ["O", 0.3822, 0.5073, 0.4831], ["O", 0.657, 0.9296, 0.4926], ["O", 0.0985, 0.2998, 0.4828], ["O", 0.6804, 0.2519, 0.7602], ["O", 0.7413, 0.2024, 0.5193], ["Sc", 0.962, 0.5518, 0.3893], ["Sc", 0.7867, 0.0363, 0.5587], ["O", 0.9751, 0.9272, 0.2647], ["O", 0.4255, 0.3036, 0.3655], ["Sc", 0.6235, 0.9312, 0.8407], ["Sc", 0.6087, 0.6, 0.7965], ["Hf", 0.4017, 0.3543, 0.6594], ["O", 0.5409, 0.1649, 0.4271], ["Sc", 0.8881, 0.5909, 0.8305], ["O", 0.6222, 0.4695, 0.4453], ["Sc", 0.7504, 0.4357, 0.7019], ["O", 0.9488, 0.4092, 0.8212], ["O", 0.6474, 0.0426, 0.6318], ["Sc", 0.9737, 0.9736, 0.8157], ["O", 0.4613, 0.5302, 0.6043], ["O", 0.7708, 0.3501, 0.3724], ["O", 0.7401, 0.4363, 0.8871], ["O", 0.239, 0.1499, 0.4746], ["O", 0.9546, 0.2229, 0.5872], ["O", 0.0168, 0.8155, 0.6538], ["Hf", 0.042, 0.1, 0.4377], ["Sc", 0.5175, 0.0033, 0.4833], ["O", 0.6776, 0.7678, 0.7247], ["Sc", 0.9606, 0.8731, 0.5771], ["O", 0.9655, 0.0348, 0.5234], ["O", 0.5391, 0.7309, 0.8285], ["O", 0.2287, 0.7357, 0.6146], ["Sc", 0.9316, 0.2526, 0.341], ["O", 0.3604, 0.2791, 0.5723], ["O", 0.8926, 0.1917, 0.7201], ["O", 0.3999, 0.8005, 0.5319], ["O", 0.3077, 0.9447, 0.454], ["Sc", 0.4323, 0.8964, 0.6151], ["O", 0.0954, 0.7499, 0.3577], ["Sc", 0.8765, 0.7546, 0.7215], ["O", 0.1093, 0.8895, 0.7601], ["O", 0.3545, 0.5635, 0.2425], ["Sc", 0.2863, 0.8102, 0.3878], ["Sc", 0.1496, 0.753, 0.6895], ["Sc", 0.1092, 0.1274, 0.2858], ["O", 0.6556, 0.1396, 0.8665], ["O", 0.3783, 0.0105, 0.3331], ["O", 0.77, 0.857, 0.3337], ["Sc", 0.7643, 0.981, 0.6998], ["Sc", 0.5612, 0.7029, 0.3238], ["O", 0.5654, 0.5349, 0.2991], ["Sc", 0.9593, 0.8334, 0.3432], ["Sc", 0.2111, 0.4532, 0.4159], ["O", 0.3279, 0.9689, 0.676], ["O", 0.588, 0.9566, 0.7565], ["O", 0.1453, 0.2705, 0.3626], ["O", 0.0988, 0.6874, 0.8485], ["O", 0.2878, 0.7702, 0.7634], ["O", 0.4605, 0.7425, 0.6582], ["O", 0.8325, 0.3678, 0.6393], ["Sc", 0.6338, 0.6938, 0.6367], ["O", 0.9204, 0.4932, 0.4755], ["O", 0.2031, 0.3557, 0.6391], ["O", 0.2832, 0.2603, 0.2499], ["O", 0.4552, 0.0604, 0.5599], ["O", 0.277, 0.2188, 0.7212], ["Sc", 0.148, 0.0229, 0.6916], ["Sc", 0.5812, 0.2969, 0.8302], ["O", 0.6936, 0.6637, 0.5374], ["Sc", 0.2803, 0.5679, 0.6229], ["Sc", 0.4988, 0.0836, 0.7302], ["O", 0.6271, 0.3628, 0.5445], ["O", 0.5876, 0.8154, 0.2512], ["O", 0.142, 0.5369, 0.6964], ["Sc", 0.4442, 0.7147, 0.7478], ["O", 0.4676, 0.3978, 0.8359], ["O", 0.0554, 0.4507, 0.3643], ["O", 0.4985, 0.8819, 0.4029], ["Hf", 0.1269, 0.5632, 0.7877], ["Sc", 0.7058, 0.3438, 0.4677], ["O", 0.9561, 0.1685, 0.2678], ["O", 0.2323, 0.6502, 0.4455], ["O", 0.4515, 0.5068, 0.727], ["Sc", 0.4573, 0.711, 0.465], ["Sc", 0.759, 0.6882, 0.4503], ["O", 0.6172, 0.7228, 0.4174], ["Sc", 0.7887, 0.9616, 0.2626], ["Sc", 0.2295, 0.8926, 0.8219], ["Hf", 0.5176, 0.4636, 0.5259], ["O", 0.1242, 0.5069, 0.5619], ["Sc", 0.6391, 0.4444, 0.3503], ["Sc", 0.1444, 0.2322, 0.5631], ["O", 0.7005, 0.4849, 0.7824], ["O", 0.9577, 0.609, 0.7405], ["O", 0.1368, 0.0579, 0.6038], ["Hf", 0.3308, 0.1194, 0.4034], ["Sc", 0.1757, 0.7013, 0.5267], ["O", 0.6048, 0.2903, 0.2818], ["O", 0.5445, 0.281, 0.6688], ["O", 0.3674, 0.5721, 0.3619], ["Sc", 0.9647, 0.3544, 0.5195], ["H", 0.4329, 0.6635, 0.2373], ["H", 0.3623, 0.5147, 0.2085], ["H", 0.5251, 0.2739, 0.2581], ["H", 0.3308, 0.0038, 0.2966], ["H", 0.0885, 0.2304, 0.8639], ["H", 0.6956, 0.1617, 0.9055], ["H", 0.7851, 0.4029, 0.9139], ["H", 0.1668, 0.0417, 0.8972]]}, "definitions": "The barrier for holes is the channel's valence edge less the insulator's, and that for electrons is the insulator's conduction edge less the channel's. By our own rule, the glass's valence edge passes over one filled level for every 20 anions, which in oxides usually puts it 0.2 to 0.7 eV under the highest, and with nitrogen can put it further. Its conduction edge passes over up to as many empty levels that are spread over fewer than ten atoms.", "run_times": ["r²SCAN and HSE06 on the channel in our DFT code, 2 runs (3 to 12 atoms): 8 to 30 s each on 16 vCPUs (AMD EPYC, Intel Xeon).", "melt, quench and vibrations of the glass with PET-MAD, 6 runs (102 atoms): 848 to 882 s each on 4 vCPUs (Intel Xeon).", "r²SCAN relaxation of the glass in our DFT code, 6 runs (102 atoms): 96 to 300 s each on 16 vCPUs (AMD EPYC, Intel Xeon).", "levels of the glass in our DFT code, once with HSE06 and twice with dielectric-dependent PBE0, 6 runs (102 atoms): 408 to 604 s each on 16 vCPUs (AMD EPYC, Intel Xeon).", "melt and quench of the film with PET-MAD, 16 runs (132 atoms): 2,021 to 2,594 s each on 4 vCPUs (AMD EPYC).", "relaxation of the sheet on the film with PET-MAD and D3, 16 runs (168 atoms): 514 to 681 s each on 4 vCPUs (AMD EPYC).", "r²SCAN+rVV10 relaxation of the stack in our DFT code, 16 runs (168 atoms): 72 to 140 s each on 16 vCPUs (AMD EPYC, Intel Xeon)."]}